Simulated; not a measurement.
{"formula": "Cd3In2Te6", "space_group": "C2", "property": "Bader charges", "method": {"name": "r²SCAN+rVV10, with Bader's analysis of the density", "program": "our DFT code", "known_error": "In our tests on over 100 crystals, our DFT code's and VASP's mean charges of an element differed by 0.01 e in the median, and by about 0.3 e at most, in perchlorates, where our DFT code's match a calculation with all the electrons."}, "notes": ["Sites are numbered by element in the order of the structure's list, and are given only where an element's atoms differ by 0.05 e or more.", "A Bader charge is not an oxidation state: in a salt it's usually smaller, and in an alloy it also counts how the atoms share the space.", "Our own script averages the atoms' charges, and gives any maximum of the density on a bond between two like atoms of a non-metal or metalloid to those atoms.", "The values leave out spin–orbit coupling.", "The remaining notes are on the crystal's structure and ground state.", "Without spin–orbit coupling, a narrow gap in r²SCAN+rVV10 of a compound of Sb, Te, Hg or Tl can be too wide as well as too narrow.", "With spin–orbit coupling a gap in r²SCAN+rVV10 is usually too narrow, so it needn't be nearer the real one than the gap without."], "values": {"mean_charges_e": {"Cd": 0.58, "In": 0.83, "Te": -0.56}, "charges_of_unlike_sites_e": {"Te1": -0.53, "Te2": -0.54, "Te3": -0.62}, "mean_basin_volumes_Å3": {"Cd": 24.5, "In": 24.6, "Te": 43.6}}, "structure": {"cell": {"a": 14.279, "b": 6.322, "c": 9.001, "beta": 108.9}, "sites": [["Cd", "2a", 0, 0, 0], ["Cd", "4c", 0.1595, 0.4584, 0.818], ["In", "4c", 0.1652, 0.4519, 0.34], ["Te", "4c", 0.0028, 0.1846, 0.2816], ["Te", "4c", 0.1515, 0.7415, 0.571], ["Te", "4c", 0.1654, 0.71, 0.0828]], "relaxed_in": "r²SCAN+rVV10", "starting_structure": "a calculated one from the Alexandria database"}, "ground_state": {"method": "r²SCAN+rVV10", "program": "our DFT code", "energy_above_hull_meV_per_atom": 8, "magnetic_order": "none"}, "run_times": {"this_property": ["Our DFT code, r²SCAN+rVV10 single point with Bader charges (11 atoms, 108 k-points): 20 s on 16 vCPUs (AMD EPYC)."]}}